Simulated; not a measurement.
{"formula": "ZnMoN2", "space_group": "P6_3mc", "property": "second-order optical susceptibility", "method": {"name": "r²SCAN perturbation theory to third order, for the electrons at low frequency with the ions held", "program": "The DFT code, with our own scripts for the figures over directions", "known_error": "The error of these figures isn't known, since our tests against measurement counted no such run."}, "notes": ["The response has local fields but no excitons, and keeps r²SCAN's own gap, which is about 0.2 eV on its k-mesh, though a mesh can miss the band edges."], "caution": "The crystal's structure or ground state is in some doubt; see the notes after the results.", "structure": {"cell": {"a": 2.915, "c": 11.409}, "sites": [["Zn", "2b", "1/3", "2/3", 0], ["Mo", "2b", "1/3", "2/3", 0.2294], ["N", "2b", "1/3", "2/3", 0.6125], ["N", "2b", "1/3", "2/3", 0.8355]], "relaxed_in": "r²SCAN", "starting_structure": "a calculated one from the Materials Project"}, "values": {"powder_d_pm_per_V": null, "largest_d_with_pump_and_harmonic_polarised_alike_pm_per_V": null}, "ground_state": {"method": "r²SCAN", "program": "dft", "energy_above_hull_meV_per_atom": 8, "magnetic_order": "none"}, "notes_on_the_results": {"notes": ["This run failed a check, so its figures are only in these notes, as calculated, and aren't given as values. In r²SCAN the gap is only 0.07 eV, which is too small for us to rely on a response of third order.", "d = χ⁽²⁾/2 in pm/V, with x along a and z along c: d₃₃ = −144, d₃₁ = −59.4, and symmetry gives the rest.", "Kurtz and Perry's root mean square over orientations, as for a powder, is 96.3 pm/V. With the pump and its harmonic polarised alike, d reaches 144 pm/V, along c.", "The electrons' refractive index at low frequency is 3.781 for light polarised across c and 3.222 along it. Miller's ratio, the powder's d over the cube of the mean susceptibility of 12.0, is 0.056 pm/V. The run bounds its own numerical error at 0.06 pm/V in an entry of d.", "The remaining notes are on the crystal's structure and ground state.", "In r²SCAN, a gap as narrow as this crystal's is often half the real one, or less."]}, "run_times": {"this_property": ["r²SCAN DFPT Raman tensors and χ⁽²⁾ with their ground state (8 atoms, 128 k-points, 363-point k-mesh for the density and further k-points of its own for the field's response): 65 s on 16 vCPUs (AMD EPYC)."]}}